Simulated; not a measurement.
{"formula": "Ni3Pt3Sn2", "space_group": "Pmmm", "property": "electric field gradients and quadrupole couplings", "method": {"name": "r²SCAN", "program": "our DFT code", "known_error": "These runs use our DFT code's usual PAW data, as the ground state did."}, "notes": ["The gradients are for atoms at rest. Vzz is the tensor's principal value of largest size. A coupling is the size of eQVzz/h, for the isotope's tabulated quadrupole moment Q (Stone, IAEA, INDC(NDS)-0833, 2021). A site's number counts its element's sites in the structure's order.", "Spin–orbit coupling is left out, which can move the gradients at and beside Pt and Sn. In our tests it moved some heavy elements' by next to nothing, and Bi's in Bi₂Se₃ by over half.", "The gradients are those of the magnetic state, whose order, uneven filling of the orbitals or slight distortion can give a site a gradient or an asymmetry that the structure's symmetry forbids. Where it makes a site's atoms differ, the largest is given. An NQR line leaves out the hyperfine field of that order, which would split it."], "caution": "Some of these results are doubtful; see the notes after them.", "values": {"sites": {"Ni1": {"Vzz_1e21_V_per_m2": -3.38, "asymmetry": 0.18, "isotope": "61Ni", "quadrupole_coupling_size_MHz": 13.3, "highest_NQR_line_MHz": 6.66}, "Ni2": {"Vzz_1e21_V_per_m2": -2.73, "asymmetry": 0.46, "isotope": "61Ni", "quadrupole_coupling_size_MHz": 10.7, "highest_NQR_line_MHz": 5.54}, "Pt1": {"Vzz_1e21_V_per_m2": -18.6, "asymmetry": 0.55, "Vzz_axis": "along b"}, "Pt2": {"Vzz_1e21_V_per_m2": -17.4, "asymmetry": 0.14, "Vzz_axis": "along a"}, "Pt3": {"Vzz_1e21_V_per_m2": -19.4, "asymmetry": 0.54, "Vzz_axis": "along a"}, "Sn": {"Vzz_1e21_V_per_m2": -1.13, "asymmetry": 0.96}}}, "structure": {"cell": {"a": 3.846, "b": 3.915, "c": 7.74}, "sites": [["Ni", "1a", 0, 0, 0], ["Ni", "2r", 0, 0.5, 0.2449], ["Pt", "1c", 0, 0, 0.5], ["Pt", "1f", 0.5, 0.5, 0], ["Pt", "1h", 0.5, 0.5, 0.5], ["Sn", "2s", 0.5, 0, 0.2423]], "relaxed_in": "r²SCAN", "starting_structure": "a guess, made by putting other elements into another crystal's structure, and relaxing or resizing it with learned potentials"}, "ground_state": {"method": "r²SCAN", "program": "our DFT code", "energy_above_hull_meV_per_atom": 53, "magnetic_order": "antiferromagnetic", "kind_of_order_is_decided_in_this_method": false}, "notes_on_the_results": {"notes": ["By Löwdin's projections in our DFT code, Pt1's d orbitals hold 9.06 electrons, and dxy + dx²−y² − (dxz + dyz)/2 − dz² is −0.01, with z along the axis of Vzz; Pt2's d orbitals hold 9.09 electrons, and dxy + dx²−y² − (dxz + dyz)/2 − dz² is −0.07, with z along the axis of Vzz; Pt3's d orbitals hold 9.06 electrons, and dxy + dx²−y² − (dxz + dyz)/2 − dz² is −0.01, with z along the axis of Vzz. These counts move charge from anions to cations, so they compare only between sites with like neighbours, and to about 0.03 electron. A positive imbalance makes Vzz more positive, but uneven p orbitals, which aren't counted, often outweigh it.", "The gradient at Pt1, Pt2 and Pt3 is what is left of large parts that cancel.", "The gradient at Ni1 and Ni2 is less sure than the known error says. In our repeats of gradients over 0.3 × 10²¹ V/m² that passed our other checks, our DFT code's and VASP's sizes differed by over a quarter at 17 of 48 sites of Ni, against 4% of the sites of most other elements.", "At Ni1, Ni2 and Sn, a coarser mesh of k-points may change the gradient by up to a quarter, or by 0.04 × 10²¹ V/m² where it is small.", "We haven't compared a gradient at Pt1, Pt2 and Pt3 with measurement, so the known error doesn't cover it.", "Where the asymmetry is near 1, Vzz's sign and axis say little.", "The remaining notes are on the crystal's structure and ground state.", "The magnetic order is undecided, since the lowest states are too close to rank with confidence. Only some starts reach its moments, and DFT often gives such a metal moments that the real one lacks, so this one's may not be real."]}, "run_times": {"this_property": ["Our DFT code, r²SCAN single point with electric field gradients (16 atoms, 810 k-points, spin-polarised): 3.1 min on 16 vCPUs (Intel Xeon).", "Our DFT code, r²SCAN single point with electric field gradients on a coarser k-mesh as a check (16 atoms, 405 k-points, spin-polarised): 4.3 min on 16 vCPUs (Intel Xeon).", "Our DFT code, r²SCAN single point (16 atoms, 400 k-points, spin-polarised): 3.8 min on 16 vCPUs (AMD EPYC).", "Together these used 3.0 vCPU-hours."]}}